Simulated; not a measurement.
{"material": "amorphous In₅₇Hf₂₄Zn₁₂Ga₇ oxide", "family": "amorphous oxide semiconductors", "design": {"base": "In", "second": "Zn", "second_percent": 12, "third": "Ga", "third_percent": 7, "fourth": "Hf", "fourth_percent": 24}, "nominal_atomic_percent": {"Ga": 2.73, "Hf": 9.38, "In": 22.27, "O": 60.94, "Zn": 4.69}, "method": "One cell of this glass, which learned potentials quenched from the melt and DFT then relaxed. One cell's values scatter about the glass's. Springs kept the hot anions from pairing. So fast a quench leaves more disorder than a real glass has, and the composition may really crystallise or unmix. VASP then calculated the cells in r²SCAN+rVV10 at one k-point, without spin. A cell counts as relaxed if no force is over 0.15 eV/Å. A learned potential proposes how the ions follow a strain or a field, and directions in which it slides are pinned. That can leave one cell's modulus a fifth too high. The moduli are Voigt's averages, an upper bound. Neighbours are counted within 1.32 times the cation's usual distance to its three nearest anions, and their means are over the cations. The mean bond length averages each kind of bond's median. The formation energy is from the elements' crystals and molecules, whose runs had their own cutoff and k-meshes, with no correction. The electrons' responses are plain r²SCAN's. The spectrum is of independent electrons on a finer mesh, with the empty bands raised by HSE06's shift. Tauc's line is fitted where α is 30,000 to 200,000 per cm, and no gap is given where it ends well below the cells' lowest transitions. The index is at 633 nm, from ε∞ in a finite field, with that spectrum's dispersion.", "check_against_measurements": {"summary": "Against measurements on dense films and bulk glasses of oxides and oxynitrides, this method's mean error, and its root-mean-square error in a change, were: density 1% low and 5% (45 cases); Young's modulus 18% low and 21% (29 cases); index 1% high and 3% (34 cases); dielectric constant κ 3% low and 37% (76 cases); Tauc gap 13% low and 23% (31 cases, and 1 with no value). Over amorphous materials of all sorts, they were 1% high and 2% for 50 bond lengths, and 1% high and 13% for 53 coordination numbers. No formation energy or thermal conductivity was compared.", "properties": {"density": {"bar": "met", "least_change_taken_as_resolved": "12%"}, "Young's modulus": {"bar": "missed, with an error in a change of 21% (23% among films), against a bar of 11% and 64% for predicting no change", "least_change_taken_as_resolved": "26%"}, "refractive index": {"bar": "missed, with an error in a change of 4.1% among films, against a bar of 3.5% and 19% for predicting no change", "least_change_taken_as_resolved": "7%"}, "dielectric constant κ": {"bar": "missed, with an error in a change of 37% (45% among films), against a bar of 15% and 90% for predicting no change", "least_change_taken_as_resolved": "57%"}, "mean bond length": {"bar": "missed, with an error in a change of 2.7% among films, against a bar of 2% and 22% for predicting no change", "least_change_taken_as_resolved": "4%"}, "mean coordination number": {"bar": "missed, with an error in a change of 13% (15% among films), against a bar of 10% and 69% for predicting no change", "least_change_taken_as_resolved": "17%"}}}, "atoms_in_the_cell": {"Ga": 3, "Hf": 10, "In": 23, "O": 63, "Zn": 4}, "density_g_per_cm3": 7.368, "youngs_modulus_gpa": 123.361, "mean_coordination": 5.5, "mean_bond_length_angstrom": 2.106, "formation_energy_ev_per_atom": -2.326, "bulk_modulus_gpa": 124.39, "shear_modulus_gpa": 46.213, "failures": [], "structure_from_the_learned_potential": {"cubic_cell_side_angstrom": 11.003, "positions_angstrom": {"Ga": [[1.487, 6.42, 9.097], [8.82, 9.943, 10.533], [8.028, 2.064, 5.048]], "Hf": [[1.092, 2.359, 0.523], [4.821, 1.128, 8.2], [3.597, 7.349, 0.248], [0.531, 9.005, 6.708], [1.684, 5.445, 5.593], [6.926, 1.901, 10.627], [9.734, 4.455, 10.498], [7.238, 4.091, 7.84], [1.962, 1.316, 6.307], [8.971, 9.906, 4.058]], "In": [[4.712, 3.108, 5.134], [0.807, 9.74, 1.318], [9.984, 4.468, 3.522], [6.561, 5.882, 10.898], [9.021, 7.274, 1.486], [4.698, 6.188, 7.335], [0.373, 7.85, 3.731], [3.938, 0.159, 0.192], [5.969, 0.89, 2.925], [4.168, 4.259, 9.832], [8.601, 6.921, 5.639], [10.254, 1.426, 8.98], [6.337, 5.748, 3.606], [3.042, 10.814, 3.366], [3.572, 7.769, 4.161], [1.567, 10.089, 9.325], [5.926, 9.202, 9.051], [5.887, 9.327, 5.614], [8.35, 10.434, 7.301], [9.418, 1.571, 2.055], [6.107, 8.67, 2.08], [2.077, 2.756, 3.361], [9.186, 7.183, 8.718]], "O": [[6.301, 2.417, 8.668], [7.629, 3.842, 10.715], [8.201, 5.381, 4.364], [1.59, 5.21, 7.56], [5.434, 8.1, 7.35], [4.974, 2.307, 0.269], [1.103, 1.098, 9.881], [0.217, 2.742, 2.456], [6.995, 6.676, 1.839], [0.814, 3.848, 10.218], [1.513, 7.557, 5.51], [8.294, 3.095, 6.461], [7.943, 8.933, 5.84], [4.636, 5.3, 0.533], [5.679, 4.388, 6.521], [8.758, 0.425, 5.406], [3.668, 6.1, 5.46], [6.206, 10.733, 7.355], [9.344, 3.462, 8.71], [8.752, 2.785, 3.55], [4.142, 7.532, 2.131], [1.971, 9.056, 3.026], [5.848, 0.089, 10.086], [3.43, 2.772, 8.712], [2.658, 9.198, 0.031], [1.321, 8.186, 8.463], [2.087, 0.59, 1.381], [0.514, 2.328, 7.327], [10.079, 7.636, 6.921], [4.005, 1.741, 3.336], [1.903, 6.349, 0.011], [7.399, 1.299, 1.486], [2.504, 3.522, 5.255], [3.451, 6.252, 9.097], [10.694, 5.969, 9.434], [6.947, 10.077, 3.556], [1.822, 10.555, 7.093], [10.743, 4.738, 5.461], [1.054, 5.742, 3.458], [8.061, 5.905, 7.456], [10.329, 10.539, 7.808], [6.275, 1.738, 4.777], [10.032, 10.659, 2.48], [5.114, 4.194, 3.366], [8.009, 9.097, 0.945], [1.583, 0.958, 4.446], [5.482, 7.926, 10.632], [5.799, 7.634, 4.236], [3.548, 10.907, 9.127], [8.096, 9.0, 9.011], [2.518, 3.505, 1.443], [0.028, 7.779, 1.635], [9.977, 5.182, 1.504], [10.011, 2.392, 0.217], [4.014, 9.7, 4.856], [8.442, 0.631, 9.749], [8.529, 6.366, 10.548], [10.756, 9.545, 4.955], [5.881, 5.231, 8.99], [3.964, 1.483, 6.428], [4.787, 10.407, 1.942], [9.2, 7.845, 3.652], [10.664, 9.828, 10.574]], "Zn": [[1.622, 3.483, 8.496], [4.449, 3.613, 1.681], [10.108, 3.734, 6.9], [0.893, 5.878, 1.493]]}}, "structure_relaxed_by_dft": {"cubic_cell_side_angstrom": 10.999, "positions_angstrom": {"Ga": [[1.488, 6.417, 9.097], [8.812, 9.942, 10.538], [8.021, 2.062, 5.038]], "Hf": [[1.09, 2.352, 0.523], [4.826, 1.136, 8.18], [3.599, 7.336, 0.26], [0.54, 9.013, 6.705], [1.693, 5.437, 5.591], [6.947, 1.906, 10.614], [9.736, 4.464, 10.504], [7.242, 4.092, 7.836], [1.944, 1.337, 6.287], [8.973, 9.894, 4.043]], "In": [[4.709, 3.1, 5.133], [0.811, 9.711, 1.305], [9.967, 4.458, 3.521], [6.557, 5.876, 10.906], [9.014, 7.259, 1.498], [4.706, 6.186, 7.344], [0.378, 7.837, 3.727], [3.939, 0.172, 0.191], [5.973, 0.872, 2.924], [4.159, 4.238, 9.853], [8.615, 6.906, 5.638], [10.259, 1.418, 8.967], [6.323, 5.747, 3.623], [3.038, 10.809, 3.358], [3.565, 7.759, 4.175], [1.59, 10.09, 9.316], [5.893, 9.215, 9.06], [5.88, 9.325, 5.619], [8.343, 10.415, 7.287], [9.416, 1.563, 2.045], [6.102, 8.662, 2.068], [2.078, 2.759, 3.346], [9.174, 7.197, 8.727]], "O": [[6.319, 2.412, 8.66], [7.636, 3.851, 10.742], [8.192, 5.371, 4.359], [1.582, 5.206, 7.557], [5.39, 8.12, 7.362], [4.97, 2.332, 0.234], [1.124, 1.106, 9.863], [0.209, 2.752, 2.458], [6.988, 6.664, 1.854], [0.815, 3.845, 10.213], [1.538, 7.555, 5.504], [8.297, 3.101, 6.45], [7.939, 8.922, 5.831], [4.622, 5.312, 0.548], [5.683, 4.378, 6.512], [8.767, 0.42, 5.386], [3.675, 6.074, 5.471], [6.207, 10.747, 7.337], [9.318, 3.465, 8.717], [8.723, 2.784, 3.525], [4.139, 7.531, 2.146], [1.963, 9.058, 3.02], [5.858, 0.108, 10.092], [3.441, 2.765, 8.684], [2.659, 9.194, 0.037], [1.328, 8.189, 8.456], [2.08, 0.6, 1.372], [0.493, 2.336, 7.314], [10.078, 7.647, 6.928], [4.004, 1.75, 3.308], [1.898, 6.356, 0.017], [7.393, 1.295, 1.481], [2.489, 3.51, 5.258], [3.455, 6.244, 9.105], [10.687, 5.972, 9.43], [6.953, 10.062, 3.543], [1.825, 10.571, 7.088], [10.714, 4.787, 5.464], [1.076, 5.723, 3.469], [8.039, 5.923, 7.462], [10.322, 10.533, 7.796], [6.263, 1.725, 4.775], [10.029, 10.641, 2.46], [5.091, 4.199, 3.379], [8.01, 9.092, 0.963], [1.574, 0.961, 4.428], [5.487, 7.934, 10.655], [5.792, 7.629, 4.261], [3.58, 10.875, 9.111], [8.072, 9.008, 9.013], [2.513, 3.51, 1.422], [0.027, 7.759, 1.63], [9.989, 5.167, 1.506], [10.009, 2.387, 0.212], [4.01, 9.701, 4.848], [8.451, 0.642, 9.758], [8.532, 6.358, 10.554], [10.756, 9.529, 4.948], [5.873, 5.202, 8.999], [3.952, 1.477, 6.414], [4.781, 10.403, 1.936], [9.199, 7.833, 3.654], [10.666, 9.839, 10.56]], "Zn": [[1.622, 3.473, 8.489], [4.458, 3.606, 1.691], [10.105, 3.768, 6.915], [0.92, 5.849, 1.508]]}}, "run_times": ["melt and quench on the learned potential PET-MAD-S 1.6 (with VASP's single points, to correct its pressure), 6 runs (97 to 103 atoms): 3,761 to 6,266 s each on 16 vCPUs (AMD EPYC).", "r²SCAN+rVV10 relaxation in VASP, 6 runs (97 to 103 atoms): 942 to 6,885 s each on 16 vCPUs (AMD EPYC).", "r²SCAN response to a field in VASP, 4 runs (100 to 103 atoms): 2,372 to 2,943 s each on 16 vCPUs (AMD EPYC).", "r²SCAN+rVV10 force constants in VASP, 4 runs (100 to 103 atoms): 1,282 to 2,554 s each on 16 vCPUs (AMD EPYC, Intel Xeon).", "r²SCAN+rVV10 elastic constants in VASP, 6 runs (97 to 103 atoms): 2,582 to 7,726 s each on 16 vCPUs (AMD EPYC, Intel Xeon).", "HSE06 levels in VASP, 4 runs (100 to 103 atoms): 216 to 394 s each on 16 vCPUs (AMD EPYC, Intel Xeon).", "r²SCAN optical spectrum in VASP, 4 runs (100 to 103 atoms): 1,383 to 3,181 s each on 16 vCPUs (AMD EPYC)."]}